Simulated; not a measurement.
{"compound": "Ga(CH2SiMe3)3", "formula": "C12H33GaSi3", "g_per_mol": 331.4, "ligands_with_charges_guessed_from_their_bond_lengths": {"CH2SiMe3": "C[Si](C)(C)[CH2-], bound by 1 C in the start"}, "crystal": "This packing is hypothetical. The start is the measured structure of In(CH2SiMe3)3 (at 213 K, Peckermann et al., 2008, doi:10.1021/om800562z; COD 4072063), with its In replaced by Ga. A real crystal of the compound, if there is one, may pack or join in another way, which would probably make it less volatile. As it's used here, it's in P-1 and is made of molecules, with 2 C12H33GaSi3 in a primitive cell.", "method": "Plane-wave PAW DFT in VASP 6.6.1, at 520 eV, without spin–orbit coupling. rev-vdW-DF2 relaxed the crystal, with its cell and in its starting symmetry unless a mode at Γ proved clearly unstable, and the free molecule. r²SCAN-D4, r²SCAN+rVV10 and, in all but the dearest crystals, PBE0-D4 are single points on those structures. The compound is taken to stay this crystal and to evaporate whole: melting, other crystal forms, the loss of a ligand and decomposition weren't calculated, so a value doesn't show that it can be sublimed. Each molecule is in a cube that keeps it over 9 Å from its images, with a dipole correction. The crystal's k-mesh is 2×2×2 for its energies, in a primitive cell of 10.1×10.0×10.1 Å. PBE0's exact exchange is cut off at 7 Å in both phases. No larger or smaller molecule was tried in the vapour. Every method shares rev-vdW-DF2's harmonic vibrations. The crystal has no thermal expansion or disorder, which overstates the entropy of sublimation and the pressure. The gas is ideal, with one conformer and any mirror image. Above its melting point the real pressure is the liquid's, which is lower. The vibrations come from finite differences, of 0.007 Å in the gas and 0.007 Å in the crystal, in a cell of 196 atoms at one k-point, with Phonopy and no dipole–dipole correction. Imaginary modes count as real, and none as under 8 cm⁻¹. By our own approximation, each group that can turn has a weak further spring, so that its entropy tends to a free rotor's and doesn't grow without limit.", "known_errors": ["In a check against measurements, rev-vdW-DF2 met our marks for enthalpies and temperatures, but missed our mark for changes between like compounds. They're mostly halides, carbonyls, cyclopentadienyls and β-diketonates, with no amide or alkoxide. Some vibrations, single points and gases' shapes were redone after its first scores.", "On 69 measured crystals the enthalpy's mean error was 13% in rev-vdW-DF2, 13% in r²SCAN-D4, 19% in r²SCAN+rVV10 and 11% in PBE0-D4, with biases of +8%, +3%, +17% and +3%. Part of that is the measurements', as two of one compound differ by 13% on average, in the 39 that have several. In rev-vdW-DF2 the change between 92 like pairs was off by 14 kJ/mol (81% of its mean size), with the right sign in 40 of the 53 changes of 10 kJ/mol or more.", "On 29, the kelvins at which a measured pressure is reached were off by 8%, 12%, 8% and 12%, in that order of methods, and the pressures by a mean 1.0, 1.6, 1.0 and 1.7 powers of ten. For the 16 metal-organics, hypothetical packings included, log10 of the calculated pressure over the measured one averaged +1.2, +1.9, +0.1 and +2.4, and 9 M(acac)3's entropies of sublimation were 12 to 20% too high, which r²SCAN+rVV10's high enthalpies offset.", "Hypothetical packings were off by 24% in 25 enthalpies and 15% in 6 temperatures, in rev-vdW-DF2. The worst temperature, ZrBr4's, was off by -44%.", "A second DFT program, our DFT code, repeated 44 early crystals' static energies on the same structures. It differed by a mean 1.5% in r²SCAN+rVV10, but was always lower in rev-vdW-DF2: by 4 to 7% for compounds with carbon, and by up to 18% for halides.", "In small crystals, 680 eV (six tested) or finer grids (five) moved the static energies by 0.6% at most. Another 3 Å on the least vacuum and the mesh's least repeat (eleven) moved them by up to 0.3%, or 2% in SbI3. A larger cell for the vibrations moved six crystals' entropies by up to 1.6%, and their lowest optical modes by up to 7%, but in 39 whose first cell had forces of over 0.04 eV/Å it moved the entropy by up to 6%, and in 17 of those a low mode by 10 to 58%. ", "For a random 30 early molecules of over 35 atoms, a longer search of the gas's shapes, from another seed, gained at most 0.6 kJ/mol (0.3% of the static energy). "], "spin": {"net_unpaired_electrons": "0", "about": "No other spin of the crystal's own molecule was calculated."}, "sublimation": [{"change": "Ga(CH2SiMe3)3, crystal → Ga(CH2SiMe3)3, gas", "static_energy_kJ_per_mol": {"rev-vdW-DF2": 109.2, "r²SCAN-D4": 96.6, "r²SCAN+rVV10": 107.8, "PBE0-D4": 98.4, "range": "12.6 kJ/mol, 12% of their mean size"}, "enthalpy_at_298_K_kJ_per_mol": {"rev-vdW-DF2": 104.1, "r²SCAN-D4": 91.5, "r²SCAN+rVV10": 102.7, "PBE0-D4": 93.3, "range": "12.6 kJ/mol, 13% of their mean size"}, "entropy_at_298_K_and_1_bar_J_per_mol_K": 278, "zero_point_change_kJ_per_mol": -5.5}], "vapour_pressure_over_the_crystal": {"°C": [0, 25, 50, 100], "log10_Pa": {"r²SCAN-D4": [2.0, 3.5, 4.7, 6.7], "r²SCAN+rVV10": [-0.1, 1.5, 2.9, 5.1], "PBE0-D4": [1.7, 3.2, 4.5, 6.5]}, "K_at_which_it_is_133_Pa_(1_Torr)": {"rev-vdW-DF2": 313, "r²SCAN-D4": 275, "r²SCAN+rVV10": 308, "PBE0-D4": 280, "range": "38 K, 13% of their mean size"}}, "parts_of_the_first_static_energy_kJ_per_mol": {"parting_the_rigid_molecules_in_rev-vdW-DF2": 136.8, "their_relaxing_in_the_gas_in_rev-vdW-DF2": -27.5, "the_D4_term_of_r²SCAN-D4": 79.0, "the_D4_term_of_PBE0-D4": 133.3}, "in_rev-vdW-DF2": {"mean_bonds_Å": {"relaxed_crystal": {"Ga–C": 1.99}, "gas": {"Ga–C": 1.975}}, "crystal": {"density_g_per_cm3": 1.206, "short_contacts_between_molecules_Å": {"H···H": 2.19, "C···H": 2.84, "Si···H": 3.42, "Ga···Ga": 3.6}, "lowest_optical_modes_at_Γ_cm-1": "36 45 49 49 52 57 58 59 65 66 67 67", "space_group": "P-1", "hall_symbol": "-P 1", "cell_Å_and_degrees": [10.047, 10.123, 10.135, 77.925, 73.244, 68.62], "fractional_sites": "Ga 0.4166 0.5220 0.6804; Si 0.7430 0.5147 0.7305; Si 0.4319 0.1944 0.7625; Si 0.1226 0.8196 0.7430; C 0.8038 0.5397 0.8807; C 0.8137 0.6269 0.5710; C 0.8287 0.3198 0.7035; C 0.2257 0.2419 0.8211; C 0.5080 0.1854 0.9153; C 0.5048 0.0109 0.7043; C 0.2009 0.9371 0.5949; C 0.1592 0.8392 0.9091; C 0.9170 0.8842 0.7633; C 0.5365 0.5754 0.7724; C 0.4856 0.3300 0.6163; C 0.2023 0.6284 0.7063; H 0.7614 0.6528 0.8987; H 0.9248 0.5044 0.8611; H 0.7633 0.4772 0.9770; H 0.8108 0.5944 0.4749; H 0.9286 0.6165 0.5642; H 0.7479 0.7410 0.5739; H 0.7864 0.2525 0.7943; H 0.9489 0.2864 0.6899; H 0.8079 0.2964 0.6113; H 0.1755 0.2577 0.7332; H 0.1735 0.3391 0.8741; H 0.1982 0.1534 0.8948; H 0.4537 0.1285 0.0079; H 0.4908 0.2916 0.9417; H 0.6269 0.1265 0.8956; H 0.4698 0.0127 0.6103; H 0.6257 0.9687 0.6816; H 0.4616 0.9362 0.7862; H 0.3214 0.9051 0.5764; H 0.1747 0.9319 0.4980; H 0.1547 0.0498 0.6157; H 0.1012 0.7826 0.9992; H 0.1188 0.9528 0.9255; H 0.2770 0.7970 0.9091; H 0.8887 0.8654 0.6730; H 0.8706 0.9999 0.7722; H 0.8626 0.8286 0.8566; H 0.4959 0.6931 0.7686; H 0.4984 0.5354 0.8827; H 0.4351 0.3303 0.5325; H 0.6062 0.2901 0.5795; H 0.1661 0.6157 0.6178; H 0.1530 0.5643 0.7967"}, "gas": {"Ga(CH2SiMe3)3": {"search": "The learned potential OrbMol-v2 relaxed 40 shaken starts, with any groups turned, and no other isomer tried. DFT relaxed the shape that it has in the crystal's start, and the potential's lowest. They ended within 0.3 kJ/mol.", "ligand_atoms_at_bonding_distance": "Ga has 3 C", "dipole_D": 0.19, "symmetry_within_0.3_Å": {"symmetry_number": 1, "is_chiral": true}, "lowest_modes_cm-1": "15 21 29 33 41 45 68 75 77 110 116 136", "structure_Å": "Ga 0.184 -0.033 -0.395; Si -2.512 -0.913 -1.903; Si 1.910 2.674 -0.173; Si 0.466 -1.733 2.365; C -2.073 -2.735 -1.685; C -1.798 -0.299 -3.537; C -4.388 -0.740 -1.948; C 3.181 1.930 1.005; C 0.481 3.402 0.821; C 2.729 4.059 -1.155; C -1.152 -2.698 2.335; C 0.162 -0.071 3.211; C 1.734 -2.692 3.377; C -1.783 0.092 -0.491; C 1.263 1.335 -1.322; C 1.081 -1.484 0.605; H -2.430 -3.121 -0.717; H -0.984 -2.902 -1.726; H -2.531 -3.347 -2.479; H -2.002 0.774 -3.683; H -2.237 -0.840 -4.391; H -0.705 -0.436 -3.585; H -4.842 -1.099 -1.010; H -4.824 -1.321 -2.777; H -4.686 0.312 -2.082; H 3.576 2.692 1.696; H 4.035 1.508 0.450; H 2.750 1.120 1.614; H 0.824 4.235 1.457; H 0.016 2.654 1.484; H -0.307 3.793 0.157; H 3.573 3.677 -1.752; H 2.015 4.530 -1.849; H 3.119 4.846 -0.489; H -1.940 -2.161 1.783; H -1.019 -3.680 1.853; H -1.523 -2.875 3.357; H 1.076 0.544 3.249; H -0.179 -0.217 4.249; H -0.616 0.513 2.691; H 1.383 -2.858 4.409; H 2.691 -2.149 3.432; H 1.937 -3.678 2.928; H -2.228 -0.252 0.460; H -2.057 1.153 -0.631; H 2.125 0.844 -1.808; H 0.642 1.797 -2.110; H 0.908 -2.428 0.053; H 2.168 -1.296 0.588"}}}, "run_times": ["r²SCAN single point on a molecule, to choose its spin, in VASP (49 atoms): 39 s on 16 vCPUs (Intel Xeon).", "rev-vdW-DF2 relaxation of a crystal and its cell in VASP (98 atoms): 967 s on 16 vCPUs (AMD EPYC).", "rev-vdW-DF2 force constants of a crystal by finite differences in VASP, 4 runs (196 atoms): 6,004 to 6,403 s each on 16 vCPUs (AMD EPYC, Intel Xeon).", "phonons and free energies from the force constants, in Phonopy (98 atoms): 4 s on 4 vCPUs (AMD EPYC).", "single points on a crystal, up to r²SCAN+rVV10, in VASP (98 atoms): 469 s on 16 vCPUs (AMD EPYC).", "single points on a crystal, up to PBE0, in VASP (98 atoms): 2,963 s on 16 vCPUs (AMD EPYC).", "rev-vdW-DF2 single point on a molecule in its crystal's shape, in VASP (49 atoms): 258 s on 16 vCPUs (AMD EPYC).", "a search of a molecule's shapes, with the learned potential OrbMol-v2 (49 atoms): 155 s on 8 vCPUs (AMD EPYC).", "rev-vdW-DF2 relaxation of a molecule in VASP, 2 runs (49 atoms): 780 to 1,609 s each on 16 vCPUs (AMD EPYC, Intel Xeon).", "rev-vdW-DF2 force constants of a molecule by finite differences in VASP, 8 runs (49 atoms): 1,764 to 4,134 s each on 16 vCPUs (AMD EPYC, Intel Xeon).", "single points on a molecule, up to r²SCAN+rVV10, in VASP (49 atoms): 533 s on 16 vCPUs (AMD EPYC).", "single points on a molecule, up to PBE0, in VASP (49 atoms): 274 s on 16 vCPUs (AMD EPYC)."]}